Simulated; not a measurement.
{"formula": "Cs3Sr2I2Cl5", "space_group": "I4/mmm", "property": "orbital make-up of the electronic states", "method": {"name": "r²SCAN+rVV10, with Löwdin's projections of the states", "program": "our DFT code", "known_error": "In our tests on 61 crystals, our DFT code and VASP agreed within 0.05 eV on a centre and 1 point on a share nine times in ten, but another choice of orbitals often changes a share by 10 to 60% of itself, and typically moves a centre by 0.1 eV, or by 0.3 for an early metal's d and 0.7 for a metal's p."}, "notes": ["Our DFT code projects the states on free atoms' orbitals, made orthogonal by Löwdin's method, and our own script averages over energy, so counts and shares are approximate.", "A shell's centre is the mean energy of the middle 80% of its filled states, over all its element's atoms, and its marks are the means around their 10% and 90% points. Its count includes its share of the bonds, so a formally empty shell has one too.", "Energies are from the valence-band top, and states are counted down to −17 eV. A shell may have gaps between its marks, so its centre is a mean and needn't be a level. Weight in a distant band can pull a mark far out, and the centre too.", "The shares of the highest filled and the lowest empty state are means over any states that are degenerate with them. Those within 0.3 eV can differ, since a flatter band nearby can outweigh that state.", "The empty d shell of Sr is projected on for the shares, and not for the counts.", "The empty d shell of Cs isn't projected on, so the other atoms' shares take in part of that weight.", "The d shell of Sr is wide enough to take in part of the neighbours' states, so its weight in the filled states can be too high.", "These states are calculated without spin–orbit coupling, which would split Cs 5p and I 5p.", "The remaining notes are on the crystal's structure and ground state.", "The gap of a halide in r²SCAN+rVV10 is typically 25 to 35% too narrow, by our tests.", "With spin–orbit coupling a gap in r²SCAN+rVV10 is usually too narrow, so it needn't be nearer the real one than the gap without."], "caution": "Some of these results are doubtful; see the notes after them.", "structure": {"cell": {"a": 5.622, "c": 30.171}, "sites": [["Cs", "2a", 0, 0, 0], ["Cs", "4e", 0, 0, 0.1737], ["Sr", "4e", 0, 0, 0.4065], ["I", "4e", 0, 0, 0.2996], ["Cl", "2b", 0, 0, 0.5], ["Cl", "8g", 0, 0.5, 0.0897]], "relaxed_in": "r²SCAN+rVV10", "starting_structure": "a calculated one from the Alexandria database"}, "values": {"filled_shells": {"Cs 5p": {"electrons_per_atom": 6.0, "centre_eV": -6.96, "lower_mark_eV": -7.2, "upper_mark_eV": -6.9}, "I 5p": {"electrons_per_atom": 5.7, "centre_eV": -0.36, "lower_mark_eV": -0.8, "upper_mark_eV": -0.1}, "Cl 3p": {"electrons_per_atom": 5.8, "centre_eV": -1.96, "lower_mark_eV": -2.6, "upper_mark_eV": -1.4}}, "shares_within_0.3_eV_of_the_valence_band_top_percent": {"I 5p": 93, "Cl 3p": 2, "Sr 4d": 2, "the rest": 2}, "shares_within_0.3_eV_of_the_conduction_band_bottom_percent": {"I 5p": 1, "Cl 3p": 1, "the rest": 98}, "shares_of_the_highest_filled_state_percent": {"I 5p": 96, "Sr 4d": 2, "Cl 3p": 1, "the rest": 1}, "shares_of_the_lowest_empty_state_percent": {"the rest": 100}}, "ground_state": {"method": "r²SCAN+rVV10", "program": "our DFT code", "energy_above_hull_meV_per_atom": 33, "magnetic_order": "none"}, "notes_on_the_results": {"notes": ["The highest energy at which Cs 5p holds most of the states is −6.84 eV, and the next band begins 3.65 eV above that.", "The rest of the states lies in shells that aren't named, such as most elements' outer s, or in no orbital, as between the atoms. At the conduction-band bottom it is so large that the named shells are a poor description. Most metals' empty p shells aren't projected on, so their neighbours' counts and shares take in part of that weight."]}, "run_times": {"this_property": ["Our DFT code, r²SCAN+rVV10 single point with density of states, 2 runs (12 atoms, 5×5×5 k-mesh, 10×10×10 k-mesh for the density of states): 28 to 39 s each on 16 vCPUs (Intel Xeon).", "Of these, the runs added for the analysis of the shells (methods run: r²SCAN+rVV10) used 7.5 vCPU-minutes.", "Of these, the runs added for the analysis of the band edges (methods run: r²SCAN+rVV10) used 10 vCPU-minutes.", "A calculation may also rest on runs that weren't added for it."]}}